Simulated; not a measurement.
{"formula": "Sr2LaPaO6", "space_group": "P2_1/c", "property": "band gap", "method": {"name": "HSE06, without phonons or spin–orbit coupling, but for the values that name the coupling", "program": "dft", "known_error": "In our three tests on gaps that end in an empty f level, HSE06 without spin–orbit coupling lay 0 to 1.1 eV above the measured optical gap."}, "notes": ["The change that spin–orbit coupling makes to the gap is from HSE06 made self-consistent with it.", "Coordinates of k are in the reciprocal axes of the conventional cell.", "The remaining notes are on the crystal's structure and ground state.", "Few compounds of Pa have been made, so a missing competing phase is likelier than usual."], "values": {"band_gap_eV": 5.42, "gap_type": "indirect", "valence_top_at": "Γ", "conduction_bottom_at": "zone-boundary point k = (0.5, 0, 0)", "least_direct_gap_eV": 5.56, "least_direct_gap_at": "Γ", "band_gap_with_spin_orbit_eV": 5.06, "least_direct_gap_with_spin_orbit_eV": 5.2}, "structure": {"cell": {"a": 6.068, "b": 6.265, "c": 10.615, "beta": 124.78}, "sites": [["Sr", "4e", 0.2324, 0.0484, 0.7466], ["La", "2a", 0, 0, 0], ["Pa", "2d", 0.5, 0, 0.5], ["O", "4e", 0.1524, 0.1851, 0.4432], ["O", "4e", 0.2455, 0.7136, 0.4295], ["O", "4e", 0.3825, 0.0568, 0.2647]], "relaxed_in": "r²SCAN", "starting_structure": "a calculated one from the Alexandria database"}, "ground_state": {"method": "r²SCAN", "program": "dft", "energy_above_hull_meV_per_atom": 6, "band_gap_eV": 3.85, "band_gap_with_spin_orbit_eV": 3.5, "magnetic_order": "none"}, "run_times": {"this_property": ["HSE06 single point with band energies, 2 runs (20 atoms): 61 s (12 k-points, bands at 1 k-point) and 2.5 min (18 k-points, bands at 8 k-points) on 16 vCPUs.", "HSE06+SOC single point with band energies (20 atoms, 12 k-points, bands at 1 k-point): 3.8 min on 32 vCPUs (Intel Xeon).", "Together these used 3.0 vCPU-hours."]}}